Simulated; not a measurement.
{"formula": "ZrNbFe", "space_group": "Amm2", "property": "magnetic moments under pressure", "method": {"name": "r²SCAN, from cells of slightly less and more volume with the shape and atoms relaxed, at 0 K", "program": "dft", "known_error": "In our tests of r²SCAN on three strongly magnetic metals, the net moment's fall with pressure was within 12% of the measured one in two of them, but three times too small in YFe₂, and in 29 crystals whose d ln m/d ln V was 1 or more, another meta-GGA found no magnetic order in half, and typically differed by a factor of two in the rest."}, "notes": ["The remaining notes are on the crystal's structure and ground state.", "r²SCAN puts the magnetic metals Cr, Fe and Co too low in energy beside many of their compounds, so one that has been made can seem unstable, most of all where that element is among its competing phases.", "r²SCAN can give a metal moments that are too large, or that the real one lacks, and can choose the wrong order."], "caution": "The crystal's structure or ground state is in some doubt; see the notes after the results.", "values": {"log_moment_slope_with_log_volume": 1.96, "hydrostatic_bulk_modulus_GPa": 131}, "structure": {"cell": {"a": 8.633, "b": 5.361, "c": 9.103}, "sites": [["Zr", "4c", 0.1977, 0, 0], ["Zr", "4c", 0.3231, 0, 0.3321], ["Nb", "4c", 0.2608, 0, 0.6606], ["Nb", "4d", 0, 0.2411, 0.2592], ["Fe", "2a", 0, 0, 0.5054], ["Fe", "2b", 0.5, 0, 0.8408], ["Fe", "4e", 0.5, 0.2383, 0.0801]], "relaxed_in": "r²SCAN", "starting_structure": "a guess, made by putting other elements into another crystal's structure, and relaxing or resizing it with learned potentials"}, "ground_state": {"method": "r²SCAN", "program": "dft", "energy_above_hull_meV_per_atom": 89, "magnetic_order": "antiferromagnetic", "kind_of_order_is_decided_in_this_method": false}, "notes_on_the_results": {"notes": ["With 2% less and more volume (steps of 0.02 in ln V), and the shape and atoms relaxed, in the same magnetic order, the pressure changes by +2.72 and −2.51 GPa, which is a bulk modulus of 131 GPa. Each 1% of volume changes a by 0.33%, b by 0.30% and c by 0.37%.", "The integral of the spin density's size, which is 1.15 μB per atom, changes by −4.01% when squeezed and by +3.84% when stretched, so d ln m/d ln V is 1.96.", "The remaining notes are on the crystal's structure and ground state.", "The magnetic order is undecided, since the lowest states are too close to rank with confidence.", "In its magnetic order, a distortion shifts atoms by up to 0.01 Å, which is averaged out in the structure that is given."]}, "run_times": {"this_property": ["r²SCAN relaxation in a fixed cell, 7 runs (24 atoms, 225 k-points, spin-polarised): from 1.9 min (3 steps) to 5.4 min (4 steps) on 16 vCPUs, summing to 25 min."]}}